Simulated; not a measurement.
{"formula": "ZnMnTi2O6", "space_group": "R3", "property": "phonon spectrum", "method": {"name": "harmonic phonons by finite displacements in r²SCAN+U", "program": "The DFT code for the forces and phonopy 4.13 for the interpolation, with our own scripts for the force constants and sums", "known_error": "In our tests of r²SCAN on magnetic insulators, mostly with a U, the highest optical frequency at Γ, without any longitudinal shift, was typically 1% from the measured one and at worst 35% (17 crystals), and the entropy, which lacks the spins' part, up to 22% too low (4)."}, "notes": ["The force constants are from frozen waves at 8 distinct wavevectors, on a superlattice that is at least 10 Å across.", "Its magnetic state has less symmetry than its space group, as has any distortion that comes with it, which can split modes, and where it makes two kinds of one named point, the softer is listed.", "The LO–TO splitting is from Born charges and ε∞ found by perturbation theory with PBEsol+U, on the crystal as relaxed in PBEsol+U, with a U of 3.9 eV on Mn, so the longitudinal modes and the highest frequency are less sure than the rest.", "The optical frequencies at Γ are without the shift of the longitudinal modes.", "The sums over the modes are given whether or not the crystal survives to each temperature, and leave out anharmonicity, thermal expansion and the spins' part.", "An instability between the calculated wavevectors could be missed, as could a weak one to a uniform strain.", "The Debye temperature is that of a Debye spectrum with the same mean frequency, and can lie far from the usual one, which rests on the sound waves.", "The dispersion's lines are in the reciprocal axes of the conventional cell, and run from Γ up to the wave that doubles the primitive cell. A point with * is interpolated, which is least sure for the lowest branches, and can make a real mode imaginary. At ζ = 0 the longitudinal modes have their shift for that direction. The moments make some equivalent directions unlike. Each line is only one of those, and its indices don't say which.", "Wavevectors q are in the reciprocal axes of the conventional cell.", "The remaining notes are on the crystal's structure and ground state.", "In our tests on oxides of divalent Mn or Ni, the gap in r²SCAN with a U was mostly too narrow, by up to 1.8 eV.", "r²SCAN+U can choose the wrong magnetic order, or give one to a crystal that really has none."], "values": {"has_imaginary_modes": false, "highest_frequency_cm-1": 742, "optical_frequencies_at_gamma_cm-1": [140, 179, 179, 207, 212, 212, 235, 263, 263, 290, 290, 338, 338, 371, 386, 414, 414, 468, 468, 472, 497, 511, 511, 604, 604, 669, 691], "highest_longitudinal_frequency_at_gamma_cm-1": 734, "frequencies_at_zone_boundary_cm-1": {"q = (0, 0, 3/2)": [92, 92, 131, 131, 138, 196, 216, 221, 221, 239, 270, 270, 311, 311, 352, 358, 358, 374, 374, 389, 476, 476, 485, 552, 552, 570, 571, 611, 675, 742], "q = (0, 1/2, 1)": [104, 126, 131, 138, 150, 168, 185, 210, 221, 255, 277, 285, 301, 323, 325, 340, 364, 374, 402, 408, 446, 454, 497, 511, 570, 593, 606, 652, 698, 710], "q = (1/2, 0, 1/2)": [108, 109, 119, 134, 144, 164, 197, 216, 228, 266, 277, 285, 301, 313, 320, 336, 357, 395, 408, 425, 435, 459, 460, 511, 544, 566, 634, 660, 693, 740]}, "dispersion_cm-1": {"(ζ, 0, 0)": {"ζ = 0": [0, 0, 0, 140, 179, 183, 207, 212, 217, 235, 263, 264, 290, 334, 338, 353, 371, 386, 414, 463, 468, 471, 472, 497, 511, 603, 604, 669, 691, 734], "ζ = 3/4*": [83, 116, 126, 138, 159, 188, 190, 206, 229, 242, 270, 275, 297, 329, 334, 339, 368, 375, 401, 421, 449, 464, 493, 531, 546, 562, 611, 635, 681, 735], "ζ = 3/2": [104, 126, 131, 138, 150, 168, 185, 210, 221, 255, 277, 285, 301, 323, 325, 340, 364, 374, 402, 408, 446, 454, 497, 511, 570, 593, 606, 652, 698, 710]}, "(ζ, ζ, 0)": {"ζ = 0": [0, 0, 0, 140, 179, 183, 207, 212, 217, 235, 263, 264, 290, 334, 338, 353, 371, 386, 414, 463, 468, 471, 472, 497, 511, 603, 604, 669, 691, 734], "ζ = 1/3*": [104, 119, 134, 141, 153, 165, 178, 206, 219, 263, 291, 301, 312, 317, 329, 344, 355, 361, 388, 416, 442, 464, 469, 491, 559, 583, 632, 666, 703, 713], "ζ = 1/2": [104, 126, 131, 138, 150, 168, 185, 210, 221, 255, 277, 285, 301, 323, 325, 340, 364, 374, 402, 408, 446, 454, 497, 511, 570, 593, 606, 652, 698, 710]}, "(0, 0, ζ)": {"ζ = 0": [0, 0, 0, 148, 179, 179, 212, 212, 234, 263, 263, 290, 290, 290, 338, 338, 371, 391, 414, 414, 468, 468, 472, 511, 511, 598, 604, 604, 684, 728], "ζ = 3/4*": [58, 59, 122, 148, 149, 163, 214, 221, 222, 260, 267, 274, 304, 305, 343, 344, 362, 390, 397, 397, 471, 475, 479, 524, 528, 589, 596, 605, 679, 736], "ζ = 3/2": [92, 92, 131, 131, 138, 196, 216, 221, 221, 239, 270, 270, 311, 311, 352, 358, 358, 374, 374, 389, 476, 476, 485, 552, 552, 570, 571, 611, 675, 742]}}, "density_of_states": {"bin_width_cm-1": 40, "percent_of_modes": [0, 1, 5, 10, 7, 8, 7, 7, 10, 7, 5, 8, 5, 3, 5, 4, 3, 4, 3]}, "mean_frequency_cm-1": 360, "mean_frequency_by_element_cm-1": {"Zn": 161, "Mn": 195, "Ti": 321, "O": 433}, "debye_temperature_of_the_mean_frequency_K": 690, "widest_gap_cm-1": 0, "zero_point_energy_meV_per_atom": 66.9, "vibrational_free_energy_meV_per_atom": {"50 K": 67, "100 K": 66, "200 K": 58, "298 K": 43, "600 K": -40, "1000 K": -204}, "vibrational_entropy_J_per_K_mol_atoms": {"50 K": 0.8, "100 K": 3.8, "200 K": 11.3, "298 K": 18.2, "600 K": 33.2, "1000 K": 45.3}, "isochoric_heat_capacity_J_per_K_mol_atoms": {"50 K": 2.1, "100 K": 7.1, "200 K": 15.0, "298 K": 19.1, "600 K": 23.2, "1000 K": 24.3}, "isochoric_specific_heat_at_298_K_J_per_g_K": 0.612, "mean_on_site_force_constant_N_per_m": {"Zn": 123, "Mn": 145, "Ti": 368, "O": 201}, "rms_displacement_along_one_axis_at_298_K_Å": {"Zn": 0.083, "Mn": 0.076, "Ti": 0.066, "O": 0.076}, "rms_displacement_along_one_axis_at_0_K_Å": {"Zn": 0.043, "Mn": 0.043, "Ti": 0.039, "O": 0.054}, "rms_displacement_by_axis_at_298_K_Å": {"Zn": {"c": 0.089, "perpendicular to c": 0.079}, "Mn": {"c": 0.078, "perpendicular to c": 0.075}, "Ti": {"c": 0.069, "perpendicular to c": 0.065}, "O": {"c": 0.081, "perpendicular to c": 0.074}}}, "structure": {"cell": {"a": 5.115, "c": 14.069}, "sites": [["Zn", "3a", 0, 0, 0], ["Mn", "3a", 0, 0, 0.2786], ["Ti", "3a", 0, 0, 0.4914], ["Ti", "3a", 0, 0, 0.7855], ["O", "9b", 0.0153, 0.6481, 0.0602], ["O", "9b", 0.0479, 0.3501, 0.5499]], "relaxed_in": "r²SCAN+U (U = 1.7 eV on Mn and 1.4 eV on Ti)", "starting_structure": "a calculated one from the Materials Project"}, "ground_state": {"method": "r²SCAN+U", "program": "dft", "energy_above_hull_meV_per_atom": 9, "magnetic_order": "antiferromagnetic"}, "notes_on_the_results": {"notes": ["The zone's boundary is listed only where a wave doubles the cell. The softest mode there has 42% of its kinetic energy on Ti, 32% on O and 24% on Zn, and moves the atoms mostly perpendicular to c.", "The spectrum has no gap wider than 6 cm⁻¹.", "The forces are those of its calculated antiferromagnetic order at 0 K."]}, "run_times": {"this_property": ["r²SCAN+U single point, 280 runs (spin-polarised): from 14 s (20 atoms, 108 k-points) to 62 s (40 atoms, 54 k-points) on 16 vCPUs (AMD EPYC), summing to 2.3 h.", "PBEsol+U single point (20 atoms, 48 k-points, spin-polarised): 18 s on 4 vCPUs (AMD EPYC).", "PBEsol+U single point (20 atoms, 192 k-points, spin-polarised): 24 s on 16 vCPUs (AMD EPYC).", "PBEsol+U relaxation (20 atoms, 48 k-points, spin-polarised, 6 steps): 18 s on 16 vCPUs (AMD EPYC).", "PBEsol+U single point with band energies, 3 runs (20 atoms, 192 k-points, spin-polarised): from 19 s (bands at 69 k-points) to 40 s (bands at 134 k-points) on 16 vCPUs (AMD EPYC), summing to 91 s.", "PBEsol+U DFPT permittivity and Born charges with their ground state (20 atoms, 72 k-points, further k-points of its own for the field's response, spin-polarised): 43 s on 16 vCPUs (AMD EPYC).", "phonopy, phonon spectrum and thermal properties from given force constants (10 atoms): 5 s on 4 vCPUs (Intel Xeon).", "phonopy, phonon density of states from given force constants (10 atoms): 3 s on 4 vCPUs (Intel Xeon).", "phonopy, phonon dispersion from given force constants (10 atoms): 2 s on 4 vCPUs (Intel Xeon).", "Together these used 38 vCPU-hours."]}}